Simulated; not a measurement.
{"formula": "Sr3Si0.75Ge0.25O", "space_group": "Pnma", "property": "random alloy", "of": {"alloy": "Sr3Si1-xGexO", "x": 0.25}, "method": {"name": "r²SCAN+rVV10 on a special quasirandom cell of 120 atoms, at 0 K and without the entropy of mixing; the gap is HSE06's without spin–orbit coupling, self-consistent on one k-point, plus what a dense mesh adds in the end members, and with degenerate band edges averaged", "program": "The DFT code, and icet 4.0 for the arrangement", "known_error": "In our tests on 27 semiconductors to which it gave under 1 eV, HSE06 missed the measured gap by 0.2 eV on average; in 15 alloys, mostly of tetrahedral semiconductors, its bowing was 0.2 eV off on average."}, "notes": ["In our tests two codes' mixing energies differed by up to 1.3 meV per atom, which here would be 0.03 eV in the interaction parameter."], "values": {"band_gap_eV": 0.69, "band_gap_with_spin_orbit_eV": 0.67, "gap_type": "direct", "valence_top_at": "Γ", "conduction_bottom_at": "Γ", "bowing_at_this_x_eV": 0.07, "bowing_with_spin_orbit_eV": 0.12, "end_members_gaps_in_this_structure_eV": {"Sr3SiO": 0.7, "Sr3GeO": 0.73}, "mixing_energy_meV_per_atom": 0.0, "interaction_parameter_eV_per_shared_site": 0.0, "formation_energy_eV_per_atom": -1.556, "density_g_per_cm3": 4.17, "volume_Å3_per_atom": 25.36, "volume_above_vegards_law_percent": 0.0}, "structure": {"cell": {"a": 7.101, "b": 10.052, "c": 7.106}, "sites": [["Sr", "4c", 0.0066, 0.25, 0.0558], ["Sr", "8d", 0.2242, 0.0288, 0.7239], [{"Si": 0.75, "Ge": 0.25}, "4c", 0.4818, 0.25, -0.0043], ["O", "4a", 0, 0, 0]], "relaxed_in": "r²SCAN+rVV10", "starting_structure": "one between the relaxed Sr3SiO and Sr3GeO, both begun in the structure of Sr3SiO, which is a measured one from the Crystallography Open Database"}, "ground_state": {"method": "r²SCAN+rVV10", "program": "dft", "energy_above_hull_meV_per_atom": 0}, "notes_on_the_results": {"notes": ["The gap with spin–orbit coupling is HSE06's, less the 0.02 eV that the coupling takes from r²SCAN+rVV10's gap in this cell.", "The structure is the supercell's average, in Sr3SiO's symmetry, and the atoms lie up to 0.01 Å from its sites. A learned potential took the relaxation's first steps, and DFT finished it.", "The formation energy is relative to fcc Sr (ferromagnetic in r²SCAN+rVV10, unlike the real metal; the moments lower that metal by about 8 meV per Sr atom), diamond Si, diamond Ge and O₂ molecules."]}, "run_times": {"this_property": ["r²SCAN+rVV10 single point (20 atoms, 24 k-points, spin-polarised): 26 s on 4 vCPUs (AMD EPYC).", "r²SCAN+rVV10 single point (20 atoms, 72 k-points): 9 s on 16 vCPUs (AMD EPYC).", "r²SCAN+rVV10 relaxation (20 atoms, 36 k-points, 5 steps): 12 s on 16 vCPUs (AMD EPYC).", "r²SCAN+rVV10 single point with band energies, 2 runs (20 atoms, 54 k-points): 6 s (bands at 5 k-points) and 16 s (bands at 74 k-points) on 16 vCPUs (AMD EPYC).", "The learned potential PET-MAD, first guess at the structure, which DFT may not use (20 atoms): 14 s on 4 vCPUs (AMD EPYC).", "r²SCAN+rVV10 single point, 3 runs (20 atoms): from 33 s (48 k-points) to 52 s (24 k-points, spin-polarised) on 4 vCPUs (Intel Xeon), summing to 2.0 min.", "r²SCAN+rVV10 single point (20 atoms, 72 k-points): 11 s on 16 vCPUs (Intel Xeon).", "r²SCAN+rVV10 relaxation, 2 runs: 16 s (20 atoms, 36 k-points, 5 steps) and 5.4 min (120 atoms, 2×2×2 k-mesh, 4 steps) on 16 vCPUs (Intel Xeon).", "r²SCAN+rVV10 single point with band energies, 3 runs: from 6 s (20 atoms, 54 k-points, bands at 5 k-points) to 51 s (120 atoms, 1 k-point, bands at 1 k-point) on 16 vCPUs, summing to 82 s.", "r²SCAN+rVV10 single point with band energies, 2 runs (20 atoms, 6 k-points, bands at 1 k-point): 12 to 16 s each on 4 vCPUs (Intel Xeon).", "The learned potential PET-MAD, relaxations of the shaken end members, with the choice of their supercell (120 atoms): 42 s on 4 vCPUs (Intel Xeon).", "HSE06 single point with band energies, 2 runs (20 atoms, 32 k-points, bands at 1 k-point): 41 to 52 s each on 32 vCPUs (Intel Xeon).", "HSE06 single point with band energies, 2 runs (20 atoms, 6 k-points, bands at 1 k-point): 42 to 66 s each on 16 vCPUs (Intel Xeon).", "icet and the learned potential PET-MAD, search for a special quasirandom structure, and its relaxation to start DFT from (120 atoms): 50 s on 4 vCPUs (AMD EPYC).", "r²SCAN+rVV10+SOC single point with band energies, 3 runs (bands at 1 k-point): from 12 s (20 atoms, 6 k-points) to 3.2 min (120 atoms, 1 k-point) on 16 vCPUs (Intel Xeon), summing to 3.7 min.", "HSE06 single point with unfolded bands (120 atoms, 1 k-point, bands at 1 k-point): 52 min on 32 vCPUs (Intel Xeon).", "Together these used 33 vCPU-hours.", "Its runs, timed or not, include those on its pure end members."]}}